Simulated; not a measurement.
{"formula": "Ti3AuAl2", "space_group": "Cmmm", "property": "magnetic moments under pressure", "method": {"name": "r²SCAN, from cells of slightly less and more volume with the shape and atoms relaxed, at 0 K", "program": "dft", "known_error": "In our tests of r²SCAN on three strongly magnetic metals, the net moment's fall with pressure was within 12% of the measured one in two of them, but three times too small in YFe₂, and in 29 crystals whose d ln m/d ln V was 1 or more, another meta-GGA found no magnetic order in half, and typically differed by a factor of two in the rest."}, "notes": ["The values leave out spin–orbit coupling.", "The remaining notes are on the crystal's structure and ground state.", "r²SCAN can give a metal moments that are too large, or that the real one lacks, and can choose the wrong order."], "values": {"log_moment_slope_with_log_volume": 0.93, "hydrostatic_bulk_modulus_GPa": 128}, "structure": {"cell": {"a": 3.922, "b": 11.832, "c": 4.229}, "sites": [["Ti", "2a", 0, 0, 0], ["Ti", "4i", 0, 0.331, 0], ["Au", "2c", 0.5, 0, 0.5], ["Al", "4j", 0, 0.1622, 0.5]], "relaxed_in": "r²SCAN", "starting_structure": "a calculated one from the Open Quantum Materials Database"}, "ground_state": {"method": "r²SCAN", "program": "dft", "energy_above_hull_meV_per_atom": 0, "magnetic_order": "antiferromagnetic"}, "notes_on_the_results": {"notes": ["With 2% less and more volume (steps of 0.02 in ln V), and the shape and atoms relaxed, in the same magnetic order, the pressure changes by +2.67 and −2.45 GPa, which is a bulk modulus of 128 GPa. Each 1% of volume changes a by 0.34%, b by 0.33% and c by 0.33%.", "The integral of the spin density's size, which is 0.57 μB per atom, changes by −1.88% when squeezed and by +1.83% when stretched, so d ln m/d ln V is 0.93."]}, "run_times": {"this_property": ["r²SCAN relaxation in a fixed cell, 6 runs (12 atoms, 432 k-points, spin-polarised): from 25 s (2 steps) to 35 s (3 steps) on 16 vCPUs (AMD EPYC), summing to 3.0 min."]}}